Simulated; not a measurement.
{"formula": "Ba3V2O8", "space_group": "R-3m", "property": "point defect", "of": {"defect": "K on Ba's site", "site": ["Ba", "6c", 0, 0, 0.2051]}, "method": {"name": "r²SCAN supercell at one k-point, searched from several starting structures in PBEsol, corrected for its size, and set against HSE06's band edges", "program": "VASP 6.6.1, with our DFT code for the band edges and the permittivity, and pydefect 0.10.1 for the correction", "known_error": "Twenty-four acceptors' levels were 0.26 eV from measured ones on average, and mostly too deep; formation energies were 0.5 eV off for Schottky and Frenkel pairs, nearly all in halides, and a like calculation of neutral oxygen vacancies was 0.8 eV off."}, "notes": ["Only the nearest neighbours are listed, so longer bonds may be left out.", "The remaining notes are on the crystal's structure and ground state.", "In our tests on thirteen oxides of pentavalent V, the gap in r²SCAN was from 13% narrower than the measured one to 30% wider, and more often wider."], "caution": "Some of these results are doubtful; see the notes after them.", "structure": {"cell": {"a": 5.79, "c": 21.344}, "sites": [["Ba", "3a", 0, 0, 0], ["Ba", "6c", 0, 0, 0.2051], ["V", "6c", 0, 0, 0.4072], ["O", "6c", 0, 0, 0.3276], ["O", "18h", 0.161, 0.839, 0.5657]], "relaxed_in": "r²SCAN", "starting_structure": "a measured one from the Crystallography Open Database"}, "values": {"stable_charges": null, "transition_levels": null, "formation_energy_with_fermi_level_at_valence_band_top_eV": null, "formation_energy_with_fermi_level_in_mid_gap_eV": null}, "ground_state": {"method": "r²SCAN", "program": "our DFT code", "energy_above_hull_meV_per_atom": 0, "magnetic_order": "none"}, "notes_on_the_results": {"notes": ["Charges from +1 to −1 were calculated, in a supercell of 52 atoms whose images lie 9.8 Å apart. There, at one mean-value k-point, away from Γ, VASP relaxed seven defect structures with PBEsol, and then, with r²SCAN, the best at each charge that the defect held. A relaxation stops, often at its first step in the second functional, once it is predicted to gain under 4 meV more in the first or 8 meV in the second, and that gain is counted. One that runs out of steps may have up to 50 meV left. The size correction (after Kumagai and Oba) uses a static permittivity of 10 to 24 by axis. Of two sites it is on the one that is lowest at a charge of −1, by 0.46 eV in PBEsol. Its other charges were started only there, and on another site its levels may differ.", "The band edges are HSE06's, by our DFT code, 5.4 eV apart. Aligned by the mean electrostatic potential, HSE06's valence-band top lies 0.71 eV below r²SCAN's, and its conduction-band bottom 0.54 eV above r²SCAN's, whose gap is 4.14 eV with the supercell's settings. Unless it is said below, a deep level stays put while those edges move, so its depth changes by that edge's shift.", "The defect's levels aren't settled, since at a charge of +1 the whole cell rearranged. Started from the same rearrangement, the perfect supercell gains nothing that matters in PBEsol, so the rearrangement is the defect's own, and reaches too far for this cell.", "The study goes on without counting those runs of the defect, so none of the numbers below is settled. That leaves no calculated state at a charge of +1, though one there may be stable. It may lie far lower, so any formation energy below may be far too high, and any charge beyond those that were calculated is a guess. As the Fermi level rises through the gap, the defect's charge goes from 0 to −1. (0/−1) lies 0.92 eV above the valence-band top and 4.47 eV below the conduction-band bottom: its hole traps itself on a single O (one with 3 Ba, 1 K and 1 V neighbours). That comes from the closed shell's own orbital, counted from the band edge, which avoids the self-interaction that spreads such a carrier. This level moves with that edge, so HSE06's shift is no part of its depth.", "At a charge of −1, it has 10 O at 2.64 to 3.03 Å, where Ba had 10 O at 2.62 to 2.95 Å. At a charge of 0 the defect has the trapped hole. 62% of its orbital is on one O, with 27% in all on two more O nearby. The first O's bond to V, of 1.70 Å, lengthens by 0.07 Å, its bond to K, of 2.64 Å, lengthens by 0.02 Å, and its 3 bonds to Ba, of 3.27 Å, lengthen by between 0.04 and 0.30 Å.", "Formation energy, not settled: −0.32 eV with the Fermi level in mid-gap (1.45 eV at the valence-band top and −3.01 eV at the conduction-band bottom), under the conditions of growth that favour the defect most, with chemical potentials, counted from the elements at 0 K, of −2.82 eV for K and −6.25 eV for Ba, in equilibrium with O₂ gas at 1000 K and 1 bar, solid Ba₂V₂O₇ from the Materials Project and solid KBaVO₄ from the Materials Project. Where the energy is below zero, the defect would form until it had moved the Fermi level.", "At a charge of 0 the defect can capture an electron from the conduction-band bottom, which frees 4.47 eV. Its luminescence isn't settled, since its levels aren't, so these numbers are only for information. The atoms then move, by 4.3 amu^½ Å in mass-weighted distance, and give 0.99 eV to phonons, so the emission peaks at 3.47 eV. Of that relaxation, 0.46 eV is the correction for the cell's size, mostly for the ions' polarisation beyond it. The motion and its forces are only those within the cell. By the forces that set off that motion, the phonons' mean energy is 67 meV, and so the Huang–Rhys factor is 15. That makes the band 0.61 eV wide at half its height in the cold, and 0.65 eV at 300 K. The two states' parabolas cross 3.0 eV up, which is the classical barrier to capture without light. Any error in HSE06's gap passes into these energies.", "At a charge of +1 at least one starting structure didn't settle, or rearranged the whole cell, and is left out.", "These further numbers aren't settled. A state at a charge of +1 isn't counted, since the whole cell rearranged. If it is counted, then by r²SCAN's own states, at +1 and −1, without the trapped one, (+1/−1) lies 0.78 eV above the valence-band top."]}, "run_times": {"this_property": ["Our DFT code, r²SCAN single point (13 atoms, 4×4×4 k-mesh): 16 s on 4 vCPUs (Intel Xeon Platinum 8488C).", "Our DFT code, HSE06 single point with band energies (13 atoms, 25 k-points, bands at 3 k-points): 24 s on 16 vCPUs (AMD EPYC).", "Our DFT code, r²SCAN single point with band energies (13 atoms, 108 k-points, bands at 4 k-points): 6 s on 4 vCPUs (AMD EPYC).", "Our DFT code, r²SCAN DFPT Γ-point phonons, permittivity and Born charges with their ground state (13 atoms, 4×4×4 k-mesh, 4×4×4 k-mesh for the density and further k-points of its own for the field's response): 41 s on 4 vCPUs (AMD EPYC 9R45).", "pydefect, finite-size charge corrections, 15 runs: 2 to 4 s each on 4 vCPUs (Intel Xeon), summing to 37 s.", "Its runs, timed or not, include those on the perfect crystal, and any on an element, but not those behind its hull of competing phases."]}}